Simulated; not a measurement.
{"formula": "KNaI2", "space_group": "R-3m", "property": "refractive index and optical absorption", "method": {"name": "r²SCAN+rVV10 by independent particles, moved to HSE06's gap, without excitons, local fields, phonons or spin–orbit coupling", "program": "dft", "known_error": "In our tests on 54 crystals with direct gaps over 1.2 eV, it missed the refractive index measured below the gap by 3% on average, while Abbe numbers were about a quarter too high, and absorption near the edge was often only half the measured."}, "notes": ["The onsets rest on HSE06's gap, which is too narrow in such halides, and leave out excitons, which lower a real edge and so take back part of that error. In our tests on five, that gap lay from 1.5 eV under the measured edge of absorption to 0.3 above it.", "The remaining notes are on the crystal's structure and ground state.", "The gap of a halide in r²SCAN+rVV10 is typically 25 to 35% too narrow, by our tests.", "With spin–orbit coupling a gap in r²SCAN+rVV10 is usually too narrow, so it needn't be nearer the real one than the gap without."], "caution": "Some of these results are doubtful; see the notes after them.", "values": {"refractive_index_at_long_wavelengths": 1.79, "electronic_permittivity": 3.19, "refractive_index_at_589_nm": 1.83, "birefringence_at_long_wavelengths": 0.003, "birefringence_at_589_nm": 0.004, "abbe_number": 26, "onset_of_direct_absorption_at_1_per_μm_eV": 4.87, "onset_above_band_gap_eV": 0.02, "onset_of_direct_absorption_at_10_per_μm_eV": 5.7, "direct_absorption_at_589_nm_per_μm": 0, "efficiency_of_an_ideal_solar_cell_0.5_μm_thick_by_direct_absorption_percent": 0.0}, "structure": {"cell": {"a": 4.712, "c": 23.468}, "sites": [["K", "3a", 0, 0, 0], ["Na", "3b", 0, 0, 0.5], ["I", "6c", 0, 0, 0.2419]], "relaxed_in": "r²SCAN+rVV10", "starting_structure": "a calculated one from the Alexandria database"}, "ground_state": {"method": "r²SCAN+rVV10", "program": "dft", "energy_above_hull_meV_per_atom": 9, "magnetic_order": "none"}, "notes_on_the_results": {"notes": ["Every transition is moved up by 0.39 eV, which makes the least direct gap 4.85 eV, as in HSE06. That is also its band gap.", "The transition across r²SCAN+rVV10's least direct gap, at Γ, is allowed: its Kane energy 2|p|²/m is 9.93 eV, as a mean over polarisations (9.7 across c and 10 along c). That is summed over the 3 transitions within about 0.03 eV of the lowest.", "The polarisations' onsets lie close together: their spread, from where one reaches 1 per μm to where all do, is 0.01 eV.", "Up to 12 eV, the mean ε₂, smoothed by 0.1 eV, has peaks of 7.9 at 6.9 eV and 5.7 at 9.0 eV.", "Spin–orbit coupling, which is left out, narrows the least direct gap by 0.35 eV, and may move the onsets by as much."]}, "run_times": {"this_property": ["HSE06 single point (4 atoms, 32 k-points): 3 s on 16 vCPUs (AMD EPYC).", "r²SCAN+rVV10 single point with independent-particle optics (4 atoms, 108 k-points, 53 bands, k·p interpolation between the k-points): 24 s on 4 vCPUs (Intel Xeon).", "r²SCAN+rVV10 single point with independent-particle optics (4 atoms, 108 k-points, 1 k-point for the optics, 13 empty bands): 15 s on 4 vCPUs (Intel Xeon).", "Together these used 3.4 vCPU-minutes."]}}